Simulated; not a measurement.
{"formula": "LaNi3Pt2", "space_group": "Cmmm", "property": "relaxed structure and formation energy", "method": {"name": "r²SCAN", "program": "our DFT code", "known_error": "On magnetic metals in our tests, it missed measured formation enthalpies by 0.08 eV per atom and volumes by 2% on average. Its competing phases and elements may have used any of our builds. Put on one zero, their energies agreed within 0.13 meV per atom in nine of ten, but about one magnetic run in fifty ended in another state."}, "notes": ["A learned potential took the relaxation's first steps, and DFT finished it. No distortion of lower symmetry was looked for, except any that an order of spins or orbitals brings, so the crystal may be unstable against one.", "The values with spin–orbit coupling rest on a further run, with no atom moved and the spins started along c. All the others leave it out.", "The hull is built from a list of measured and predicted phases of these elements, in the same method. Most of those were relaxed by a learned potential and then loosely by DFT, which in a few left the potential's cell as it was.", "In our tests the cohesive energies of 22 transition metals missed by 0.4 eV per atom on average, and a compound carries its elements' errors in proportion.", "The states at the Fermi level are averaged over about 0.1 eV.", "A label such as Ni1 counts that element's sites, in the structure's order.", "The formation energy is relative to double hcp La, ferromagnetic fcc Ni and fcc Pt.", "Our list of phases has no other structure of this formula, so none was compared.", "r²SCAN can give a metal moments that are too large, or that the real one lacks, and can choose the wrong order."], "structure": {"cell": {"a": 5.412, "b": 8.687, "c": 4.047}, "sites": [["La", "2a", 0, 0, 0], ["Ni", "2c", 0.5, 0, 0.5], ["Ni", "4i", 0, 0.3488, 0], ["Pt", "4f", 0.25, 0.25, 0.5]], "relaxed_in": "r²SCAN", "before_relaxation": {"source": "a guess, made by putting other elements into another crystal's structure, and relaxing or resizing it with learned potentials", "space_group": "Cmmm", "cell": {"a": 5.398, "b": 8.707, "c": 4.037}, "sites": [["La", "2a", 0, 0, 0], ["Ni", "2c", 0.5, 0, 0.5], ["Ni", "4i", 0, 0.3486, 0], ["Pt", "4f", 0.25, 0.25, 0.5]]}}, "values": {"formation_energy_eV_per_atom": -0.605, "energy_above_hull_meV_per_atom": 0, "cohesive_energy_eV_per_atom": 5.48, "band_gap_eV": 0.0, "states_at_fermi_level_per_eV_per_atom": 0.64, "unenhanced_sommerfeld_coefficient_mJ_per_K2_per_mol_of_atoms": 1.51, "density_g_per_cm3": 12.31, "volume_Å3_per_atom": 15.85, "magnetic_order": "ferromagnetic", "kind_of_order_is_decided_in_this_method": true, "net_moment_μB_per_formula_unit": 1.65, "formation_energy_with_spin_orbit_eV_per_atom": -0.598, "band_gap_with_spin_orbit_eV": 0.0, "states_at_fermi_level_with_spin_orbit_per_eV_per_atom": 0.66, "dimensions_of_bonding": 3, "is_polar": false, "nearest_neighbours_Å": {"Ni–Ni": 2.41, "Ni–Pt": 2.56, "La–Ni": 3.01}, "neighbours": {"La": "10 Ni (4 at 3.01, 2 at 3.03 and 4 at 3.38 Å) and 8 Pt at 3.26 Å", "Ni1": "4 Ni at 2.41 Å, 4 Pt at 2.56 Å and 4 La at 3.38 Å [icosahedron]", "Ni2": "3 Ni (2 at 2.41 and 1 at 2.63 Å), 4 Pt at 2.58 Å and 3 La (2 at 3.01 and 1 at 3.03 Å)", "Pt": "6 Ni (2 at 2.56 and 4 at 2.58 Å), 2 Pt at 2.71 Å and 4 La at 3.26 Å [distorted icosahedron]"}, "lowest_mixture_of_other_formulas": [{"formula": "La7Pt16", "space_group": "I-42m", "share_of_atoms": 0.426, "formation_energy_eV_per_atom": -1.148, "structure_is_by_analogy": true}, {"formula": "Ni", "share_of_atoms": 0.352}, {"formula": "LaNi4Pt", "space_group": "Cmmm", "share_of_atoms": 0.222, "formation_energy_eV_per_atom": -0.446, "structure_is_from": "the Materials Project"}], "energy_above_that_mixture_meV_per_atom": -17}, "repeats": [{"of": "relaxation and ground state", "report": ["VASP relaxed LaNi₃Pt₂ again in r²SCAN, from our DFT code's structure but with its own starting spins, with VASP's own PAW files and energies of the elements. Our DFT code's values are in brackets.", "It has space group Cmmm, with a = 5.409 Å (5.412 Å), b = 8.682 Å (8.687 Å), c = 4.040 Å (4.047 Å), and no atom shifted by more than 0.001 Å within the cell.", "Formation energy: −0.607 eV per atom (−0.605).", "Volume: 15.81 Å³ per atom (15.85).", "Gap: 0.00 eV (0.00).", "Net moment: 1.70 μB per formula unit (1.65).", "Largest site moment: 0.62 μB (0.62).", "Magnetism: ferromagnetic, with a net moment of 1.70 μB per formula unit (μ₀M = 0.209 T). The moments within atomic spheres, whose radii are about 0.4 of each atom's shortest bond and so grow with it, are La −0.07, Ni1 0.62, Ni2 0.55, Pt 0.16 μB.", "This is the lowest state found from 14 collinear starts. On the structure relaxed from parallel spins, rougher runs with fewer k-points give the states these energies in meV per Ni, by the share of Ni2–Ni2 pairs that are opposed: parallel, 0; half at 3.20 Å and none at 4.05 Å (0.4 μB on Ni), +23; none at 3.20 Å and all at 4.05 Å (0.2 μB on only 2/3 of the Ni), +23; all at 3.20 Å and none at 4.05 Å (0.2 μB on Ni), +27. With each relaxed and with the full k-points, the best other state lies 23 meV per Ni higher. The list leaves out further states, from +27 up."], "run_times": {"this_calculation": ["The learned potential PET-OMat, finite-difference Hessian to precondition DFT's relaxation, 6 runs: from 8 s to 11 s (both of those: 12 atoms) on 4 vCPUs, summing to 57 s."]}}], "notes_on_the_results": {"notes": ["The relaxed crystal is itself among the listed phases, one built by analogy with a form of LaNi₃Rh₂."]}, "run_times": {"relaxation_and_ground_state": ["The learned potential PET-OMat, first guess at the structure, which DFT may not use (6 atoms): 7 s on 4 vCPUs (AMD EPYC).", "Our DFT code, r²SCAN single point, 7 runs (6 atoms): from 11 s (90 k-points, spin-polarised) to 57 s (864 k-points, spin-polarised) on 4 vCPUs (AMD EPYC), summing to 2.8 min.", "Our DFT code, r²SCAN single point, 3 runs (12 atoms, spin-polarised, light settings): from 15 s to 29 s (both of those: 256 k-points) on 16 vCPUs (AMD EPYC), summing to 61 s.", "Our DFT code, r²SCAN relaxation (6 atoms, 420 k-points, spin-polarised, 5 steps): 13 s on 16 vCPUs (AMD EPYC).", "Our DFT code, r²SCAN single point, 2 runs (6 atoms, 504 k-points, spin-polarised, light settings): 57 to 77 s each on 4 vCPUs (AMD EPYC).", "Our DFT code, r²SCAN single point, 7 runs (12 atoms, spin-polarised, light settings): from 22 s (240 k-points) to 3.9 min (256 k-points) on 16 vCPUs (AMD EPYC), summing to 15 min.", "Our DFT code, r²SCAN relaxation (12 atoms, 192 k-points, spin-polarised, 6 steps): 2.8 min on 16 vCPUs (Intel Xeon).", "Our DFT code, r²SCAN single point (12 atoms, 480 k-points, spin-polarised): 53 s on 16 vCPUs (AMD EPYC).", "Our DFT code, r²SCAN single point with band energies (6 atoms, 960 k-points, bands at 347 k-points, spin-polarised): 23 s on 16 vCPUs (AMD EPYC).", "Our DFT code, r²SCAN single point with density of states (6 atoms, 216 k-points, 1,728-point k-mesh for the density of states, spin-polarised): 12 s on 16 vCPUs (AMD EPYC).", "Our DFT code, r²SCAN+SOC single point with density of states (6 atoms, 216 k-points, 1,728-point k-mesh for the density of states): 30 s on 16 vCPUs (AMD EPYC).", "Together these used 5.8 vCPU-hours."]}}